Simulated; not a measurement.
{"formula": "FeIr4Zn2Ge", "space_group": "P4/mmm", "property": "relaxed structure and formation energy", "method": {"name": "r²SCAN", "program": "our DFT code", "known_error": "On magnetic metals in our tests, it missed measured formation enthalpies by 0.08 eV per atom and volumes by 2% on average. Its competing phases and elements may have used any of our builds. Put on one zero, their energies agreed within 0.13 meV per atom in nine of ten, but about one magnetic run in fifty ended in another state."}, "notes": ["A learned potential took the relaxation's first steps, and DFT finished it. No distortion of lower symmetry was looked for, except any that an order of spins or orbitals brings, so the crystal may be unstable against one.", "The values with spin–orbit coupling rest on a further run, with no atom moved and the spins started along c. All the others leave it out. In our tests on six compounds, our DFT code and VASP differed by 0.01 eV per atom on average in the coupling's effect on the formation energy.", "The hull is built from a list of measured and predicted phases of these elements, in the same method. Most of those were relaxed by a learned potential and then loosely by DFT, which in a few left the potential's cell as it was.", "In our tests the cohesive energies of 22 transition metals missed by 0.4 eV per atom on average, and a compound carries its elements' errors in proportion.", "The states at the Fermi level are averaged over about 0.1 eV.", "A label such as Zn1 counts that element's sites, in the structure's order.", "Our list of phases has no other structure of this formula, so none was compared.", "r²SCAN puts the magnetic metals Cr, Fe and Co too low in energy beside many of their compounds, so one that has been made can seem unstable, most of all where that element is among its competing phases. In our tests, the formation energies of CoSb, Co₂P, Zr₂Co, HfCo₂, FeGe, FeSi and Cr₃Si lay about 0.1 to 0.2 eV per atom above measured ones, but those of Pt's alloys with Cr or Fe (CrPt₃, FePt, FePt₃ and Fe₃Pt) lay about as far below.", "r²SCAN can give a metal moments that are too large, or that the real one lacks, and can choose the wrong order."], "values": {"formation_energy_eV_per_atom": -0.258, "energy_above_hull_meV_per_atom": 7, "cohesive_energy_eV_per_atom": 5.26, "band_gap_eV": 0.0, "states_at_fermi_level_per_eV_per_atom": 0.17, "unenhanced_sommerfeld_coefficient_mJ_per_K2_per_mol_of_atoms": 0.4, "density_g_per_cm3": 15.72, "volume_Å3_per_atom": 13.58, "magnetic_order": "ferromagnetic", "kind_of_order_is_decided_in_this_method": true, "net_moment_μB_per_formula_unit": 4.5, "formation_energy_with_spin_orbit_eV_per_atom": -0.234, "band_gap_with_spin_orbit_eV": 0.0, "states_at_fermi_level_with_spin_orbit_per_eV_per_atom": 0.19, "dimensions_of_bonding": 3, "is_polar": false, "nearest_neighbours_Å": {"Ir–Ge": 2.59, "Ir–Zn": 2.59, "Fe–Ir": 2.62}, "neighbours": {"Fe": "8 Ir at 2.62 Å and 6 Zn (2 at 3.00 and 4 at 3.01 Å)", "Ir": "4 Zn (2 at 2.59 and 2 at 2.62 Å), 2 Ge at 2.59 Å, 2 Fe at 2.62 Å and 6 Ir (1 at 2.96, 4 at 3.01 and 1 at 3.05 Å)", "Zn1": "8 Ir at 2.59 Å, 2 Fe at 3.00 Å and 4 Ge at 3.01 Å", "Zn2": "8 Ir at 2.62 Å, 2 Ge at 3.00 Å and 4 Fe at 3.01 Å", "Ge": "8 Ir at 2.59 Å and 6 Zn (2 at 3.00 and 4 at 3.01 Å)"}, "lowest_mixture_of_other_formulas": [{"formula": "FeIr2Zn", "space_group": "Fm-3m", "share_of_atoms": 0.5, "formation_energy_eV_per_atom": -0.242, "structure_is_by_analogy": true}, {"formula": "IrGe", "space_group": "Pnma", "share_of_atoms": 0.25, "formation_energy_eV_per_atom": -0.335, "structure_is_from": "the Materials Project"}, {"formula": "IrZn", "space_group": "C2/m", "share_of_atoms": 0.25, "formation_energy_eV_per_atom": -0.24, "structure_is_from": "OQMD"}], "energy_above_that_mixture_meV_per_atom": 7}, "structure": {"cell": {"a": 4.252, "c": 6.007}, "sites": [["Fe", "1a", 0, 0, 0], ["Ir", "4i", 0, 0.5, 0.2536], ["Zn", "1b", 0, 0, 0.5], ["Zn", "1c", 0.5, 0.5, 0], ["Ge", "1d", 0.5, 0.5, 0.5]], "relaxed_in": "r²SCAN", "before_relaxation": {"source": "a calculated one from the Open Quantum Materials Database", "space_group": "P4/mmm", "cell": {"a": 4.288, "c": 6.061}, "sites": [["Fe", "1a", 0, 0, 0], ["Ir", "4i", 0, 0.5, 0.2538], ["Zn", "1b", 0, 0, 0.5], ["Zn", "1c", 0.5, 0.5, 0], ["Ge", "1d", 0.5, 0.5, 0.5]]}}, "notes_on_the_results": {"notes": ["The formation energy is relative to ferromagnetic bcc Fe, fcc Ir, hcp Zn and diamond Ge."]}, "run_times": {"relaxation_and_ground_state": ["The learned potential PET-OMat, first guess at the structure, which DFT may not use (8 atoms): 8 s on 4 vCPUs (AMD EPYC).", "Our DFT code, r²SCAN single point, 11 runs: from 8 s (8 atoms, 392 k-points, light settings) to 27 s (8 atoms, 1,024 k-points, spin-polarised) on 4 vCPUs (AMD EPYC), summing to 3.1 min.", "Our DFT code, r²SCAN single point, 5 runs (spin-polarised): from 12 s (16 atoms, 384 k-points) to 62 s (32 atoms, 256 k-points) on 16 vCPUs, summing to 2.0 min.", "Our DFT code, r²SCAN relaxation, 4 runs (spin-polarised): from 10 s (8 atoms, 768 k-points, 4 steps) to 28 s (32 atoms, 98 k-points, 4 steps) on 16 vCPUs (AMD EPYC), summing to 61 s.", "Our DFT code, r²SCAN single point with band energies (8 atoms, 1,024 k-points, bands at 207 k-points, spin-polarised): 21 s on 16 vCPUs (AMD EPYC).", "Our DFT code, r²SCAN single point with density of states (8 atoms, 245 k-points, 1,960-point k-mesh for the density of states, spin-polarised): 8 s on 16 vCPUs (AMD EPYC).", "Our DFT code, r²SCAN+SOC single point with density of states (8 atoms, 245 k-points, 1,960-point k-mesh for the density of states): 39 s on 16 vCPUs (Intel Xeon).", "Together these used 79 vCPU-minutes."]}}